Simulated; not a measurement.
{"formula": "BaCa3Zn3", "space_group": "R-3m", "property": "Bader charges", "method": {"name": "r²SCAN, with Bader's analysis of the density", "program": "our DFT code", "known_error": "In our tests on over 100 crystals, our DFT code's and VASP's mean charges of an element differed by 0.01 e in the median, and by about 0.3 e at most, in perchlorates, where our DFT code's match a calculation with all the electrons."}, "notes": ["A Bader charge is not an oxidation state: in a salt it's usually smaller, and in an alloy it also counts how the atoms share the space.", "Our own script averages the atoms' charges, and gives any maximum of the density on a bond between two like atoms of a non-metal or metalloid to those atoms."], "caution": "Some of these results are doubtful; see the notes after them.", "structure": {"cell": {"a": 7.841, "c": 24.504}, "sites": [["Ba", "6c", 0, 0, 0.0761], ["Ca", "18h", 0.1674, 0.8326, 0.2332], ["Zn", "18h", 0.1135, 0.8865, 0.6664]], "relaxed_in": "r²SCAN", "starting_structure": "a calculated one from the Alexandria database"}, "values": {"mean_charges_e": null}, "ground_state": {"method": "r²SCAN", "program": "our DFT code", "energy_above_hull_meV_per_atom": 81, "magnetic_order": "ferromagnetic", "kind_of_order_is_decided_in_this_method": false}, "notes_on_the_results": {"notes": ["A run for this analysis departs from the ground state's: a moment differs by 0.28 μB. So one of the two isn't converged, or they are in different states. For that reason its figures, which follow, don't count as the crystal's values.", "Bader charges, in e, as each element's mean: Ba +0.92, Ca +0.78 and Zn −0.99.", "The density has maxima away from the nuclei, whose 0.29 electrons per formula unit belong to no atom.", "The atoms' regions have mean volumes, in Å³, of: Ba 34.2, Ca 28.6 and Zn 30.5. They leave out 3% of the cell, where the density is under 0.001 electrons per bohr³ or belongs to no atom.", "The remaining notes are on the crystal's structure and ground state.", "The magnetic order is undecided, since no order with opposed spins was tried. DFT often gives a metal weak moments that the real one lacks, so this one's may not be real."]}, "run_times": {"this_property": ["Our DFT code, r²SCAN single point with Bader charges (14 atoms, 200 k-points, spin-polarised): 66 s on 16 vCPUs (Intel Xeon)."]}}